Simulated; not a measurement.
{"formula": "La4RuIr", "space_group": "C2/c", "property": "plasma frequency and Fermi velocity", "method": {"name": "r²SCAN", "program": "The DFT code and BoltzTraP2 26.3.1", "known_error": "In our tests on 28 metals, its plasma frequencies missed the measured ones by 13% in the median and were mostly too high, most of all in the magnets Fe and FeSn, at 1.7 and 2.6 times the measured."}, "notes": ["BoltzTraP2 interpolated the bands from 9718 irreducible k-points. The sums over the Fermi surface are at 300 K, without spin–orbit coupling. The plasma frequency is Drude's, unscreened. All electrons are taken to have one mean free path λ, which isn't calculated. Correlations that make electrons heavier are left out."], "caution": "The crystal's structure or ground state is in some doubt; see the notes after the results.", "values": {"plasma_frequency_eV": 2.98, "rms_fermi_velocity_1e5_m_per_s": 3.6, "resistivity_times_mean_free_path_1e-16_ohm_m2": 21.1, "lowest_plasma_frequency_eV": 1.89, "highest_plasma_frequency_eV": 3.63, "resistivity_times_mean_free_path_along_best_axis_1e-16_ohm_m2": 14.9, "resistivity_times_mean_free_path_along_worst_axis_1e-16_ohm_m2": 44.5}, "structure": {"cell": {"a": 8.614, "b": 15.465, "c": 7.082, "beta": 127.27}, "sites": [["La", "8f", 0.2334, 0.1978, 0.2338], ["La", "8f", 0.2468, 0.4505, 0.2513], ["Ru", "4e", 0, 0.0983, 0.25], ["Ir", "4e", 0, 0.5859, 0.25]], "relaxed_in": "r²SCAN", "starting_structure": "a calculated one from the Alexandria database"}, "ground_state": {"method": "r²SCAN", "program": "dft", "energy_above_hull_meV_per_atom": 28, "magnetic_order": "none"}, "notes_on_the_results": {"notes": ["The plasma frequency is 3.63 eV at 3° from a, 3.14 at 3° from the normal to the ab plane and 1.89 along b, with a root mean square of 2.98. On their own k-mesh, these sums have 0.82 states per eV and atom at the Fermi level.", "The resistivity times λ is 14.9 × 10⁻¹⁶ Ω m² along a, 19.1 normal to the ab plane and 44.5 along b, with a harmonic mean of 21.1.", "The remaining notes are on the crystal's structure and ground state.", "Another structure of this formula, one from Alexandria in space group Cmmm, lies 9 meV per atom below the crystal."]}, "run_times": {"this_property": ["r²SCAN single point with band energies, 22 runs (12 atoms, 128 k-points): from 31 s (bands at 320 k-points) to 2.2 min (bands at 1,079 k-points) on 16 vCPUs, summing to 27 min.", "BoltzTraP2, band interpolation and Boltzmann transport, 4 runs (12 atoms): from 2 s (9 bands, 173 irreducible k-points) to 9 s (9 bands, 1,243 irreducible k-points) on 4 vCPUs (AMD EPYC), summing to 18 s.", "BoltzTraP2, band interpolation and Boltzmann transport, 2 runs (12 atoms, 9 bands): 25 s (3,274 irreducible k-points) and 4.8 min (9,718 irreducible k-points) on 32 vCPUs (AMD EPYC).", "Together these used 10 vCPU-hours."]}}